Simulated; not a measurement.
{"formula": "Cr2IrPt", "space_group": "Pmm2", "property": "plasma frequency and Fermi velocity", "method": {"name": "r²SCAN", "program": "The DFT code and BoltzTraP2 26.3.1", "known_error": "In our tests on 28 metals, its plasma frequencies missed the measured ones by 13% in the median and were mostly too high, most of all in the magnets Fe and FeSn, at 1.7 and 2.6 times the measured."}, "notes": ["BoltzTraP2 interpolated the bands from 2112 irreducible k-points. The sums over the Fermi surface are at 300 K, without spin–orbit coupling. The plasma frequency is Drude's, unscreened. All electrons are taken to have one mean free path λ, which isn't calculated. Correlations that make electrons heavier are left out.", "These are the figures of the magnetic order that is given, and can change much with that order.", "The remaining notes are on the crystal's structure and ground state.", "r²SCAN puts the magnetic metals Cr, Fe and Co too low in energy beside many of their compounds, so one that has been made can seem unstable, most of all where that element is among its competing phases.", "r²SCAN can give a metal moments that are too large, or that the real one lacks, and can choose the wrong order.", "r²SCAN's large moments on Cr made several metals' volumes over 5% too large in our tests."], "structure": {"cell": {"a": 2.73, "b": 4.369, "c": 4.685}, "sites": [["Cr", "1a", 0, 0, 0], ["Cr", "1b", 0, 0.5, 0.3512], ["Ir", "1c", 0.5, 0, 0.4984], ["Pt", "1d", 0.5, 0.5, 0.8513]], "relaxed_in": "r²SCAN", "starting_structure": "a calculated one from the Alexandria database"}, "values": {"plasma_frequency_eV": 3.72, "rms_fermi_velocity_1e5_m_per_s": 3.29, "resistivity_times_mean_free_path_1e-16_ohm_m2": 13.0, "lowest_plasma_frequency_eV": 3.39, "highest_plasma_frequency_eV": 3.94, "resistivity_times_mean_free_path_along_best_axis_1e-16_ohm_m2": 11.6, "resistivity_times_mean_free_path_along_worst_axis_1e-16_ohm_m2": 15.3}, "ground_state": {"method": "r²SCAN", "program": "dft", "energy_above_hull_meV_per_atom": 63, "magnetic_order": "antiferromagnetic"}, "notes_on_the_results": {"notes": ["The plasma frequency is 3.94 eV along b, 3.82 along c and 3.39 along a, with a root mean square of 3.72. On their own k-mesh, these sums have 0.68 states per eV and atom at the Fermi level.", "The resistivity times λ is 11.6 × 10⁻¹⁶ Ω m² along b, 12.5 along c and 15.3 along a, with a harmonic mean of 13.0."]}, "run_times": {"this_property": ["r²SCAN single point with band energies, 10 runs (8 atoms, 891 k-points, spin-polarised): from 28 s to 55 s (both of those: bands at 406 k-points) on 16 vCPUs, summing to 6.8 min.", "BoltzTraP2, band interpolation and Boltzmann transport, 4 runs (8 atoms, 16 bands): from 7 s (135 irreducible k-points) to 29 s (2,112 irreducible k-points) on 4 vCPUs (AMD EPYC), summing to 58 s.", "Together these used 1.9 vCPU-hours."]}}